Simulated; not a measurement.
{"formula": "Ta3Mn2Ru", "space_group": "P4/mmm", "property": "electric field gradients and quadrupole couplings", "method": {"name": "r²SCAN", "program": "dft", "known_error": "In our tests on 74 crystals, 83 quadrupole couplings of various elements lay typically 10% from the measured ones, and within 25% four times in five, though small ones can be far off."}, "notes": ["The gradients are for atoms at rest. Vzz is the tensor's principal value of largest size. A coupling is the size of eQVzz/h, for the isotope's tabulated quadrupole moment Q (Stone, IAEA, INDC(NDS)-0833, 2021). A site's number counts its element's sites in the structure's order.", "Spin–orbit coupling is left out, which can move the gradients at and beside Ta. In our tests it moved some heavy elements' by next to nothing, and Bi's in Bi₂Se₃ by over half."], "caution": "Some of these results are doubtful; see the notes after them.", "values": {"sites": {"Ta1": {"Vzz_1e21_V_per_m2": -4.05, "asymmetry": 0.0, "isotope": "181Ta", "quadrupole_coupling_size_MHz": 311, "highest_NQR_line_MHz": 66.6}, "Ta2": {"Vzz_1e21_V_per_m2": 1.58, "asymmetry": 0.0, "isotope": "181Ta", "quadrupole_coupling_size_MHz": 121, "highest_NQR_line_MHz": 25.9}, "Mn": {"Vzz_1e21_V_per_m2": 0.15, "asymmetry": 0.0, "Vzz_axis": "along c", "isotope": "55Mn", "quadrupole_coupling_size_MHz": 1.22, "highest_NQR_line_MHz": 0.367}, "Ru": {"Vzz_1e21_V_per_m2": 0.31, "asymmetry": 0.0, "isotope": "101Ru", "quadrupole_coupling_size_MHz": 3.46, "highest_NQR_line_MHz": 1.04}}}, "structure": {"cell": {"a": 3.077, "c": 9.278}, "sites": [["Ta", "1a", 0, 0, 0], ["Ta", "2g", 0, 0, 0.3231], ["Mn", "2h", 0.5, 0.5, 0.1655], ["Ru", "1d", 0.5, 0.5, 0.5]], "relaxed_in": "r²SCAN", "starting_structure": "a calculated one from the Alexandria database"}, "ground_state": {"method": "r²SCAN", "program": "dft", "energy_above_hull_meV_per_atom": 10, "magnetic_order": "none"}, "notes_on_the_results": {"notes": ["At Mn, a coarser mesh of k-points changes the gradient by 18%.", "By Löwdin's projections, Mn's d orbitals hold 5.98 electrons, and dxy + dx²−y² − (dxz + dyz)/2 − dz² is −0.03, with z along the axis of Vzz. These counts move charge from anions to cations, so they compare only between sites with like neighbours, and to about 0.03 electron. A positive imbalance makes Vzz more positive, but uneven p orbitals, which aren't counted, often outweigh it.", "At Ta1, Ta2 and Ru, a coarser mesh of k-points may change the gradient by up to a quarter, or by 0.04 × 10²¹ V/m² where it is small."]}, "run_times": {"this_property": ["r²SCAN single point with electric field gradients (6 atoms, 4,332 k-points): 11 s on 16 vCPUs (AMD EPYC).", "r²SCAN single point with electric field gradients (6 atoms, 2,250 k-points): 23 s on 4 vCPUs (AMD EPYC).", "r²SCAN single point (6 atoms, 972 k-points): 15 s on 4 vCPUs (AMD EPYC).", "Together these used 5.5 vCPU-minutes."]}}